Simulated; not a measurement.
{"formula": "YbCuSi", "space_group": "P6_3/mmc", "property": "altermagnetism and spin splitting", "method": {"name": "r²SCAN", "program": "dft", "known_error": "Its classing of a given order agreed with a second analysis for all 137 antiferromagnets in our tests, so it is as sure as the calculated order and structure."}, "notes": ["The values leave out spin–orbit coupling.", "The remaining notes are on the crystal's structure and ground state.", "r²SCAN binds trivalent Yb too weakly, by about 0.6 eV for each Yb atom beyond its usual error, and divalent YbCl₂ by 0.4, in our tests against measurement. It also puts Yb's filled 4f levels too high, which narrows the gap of a compound of divalent Yb or closes it."], "caution": "Some of these results are doubtful; see the notes after them.", "values": {"is_altermagnet": false, "largest_spin_moment_within_a_sphere_μB": 0.4, "best_other_order_less_best_altermagnet_meV_per_magnetic_atom": -3.9}, "structure": {"cell": {"a": 4.059, "c": 7.824}, "sites": [["Yb", "2a", 0, 0, 0], ["Cu", "2c", "1/3", "2/3", 0.25], ["Si", "2d", "1/3", "2/3", 0.75]], "relaxed_in": "r²SCAN", "starting_structure": "a measured one from the Crystallography Open Database"}, "ground_state": {"method": "r²SCAN", "program": "dft", "energy_above_hull_meV_per_atom": 0, "magnetic_order": "antiferromagnetic", "kind_of_order_is_decided_in_this_method": false}, "notes_on_the_results": {"notes": ["In the calculated order, spins are opposed in half of the Yb–Yb pairs at 3.91 Å and in none at 4.06 Å. The real crystal's pattern can be another.", "It isn't an altermagnet, since a translation takes one spin's atoms to the other's, which makes the two spins' bands the same at every k-point. Of the orders that were searched, the best altermagnet lies within 4 meV per Yb of it, which is too close to rank. That compares the best order of each sort on the structure and k-points of the search's rougher runs, and so leaves out what each gains by relaxing.", "The remaining notes are on the crystal's structure and ground state.", "Its volume ends 6% larger and its cell's c ends 9% longer than in the measured structure from which it began, which is beyond the usual error.", "Learned potentials relaxed some other structures of this formula and put them higher, and DFT didn't calculate them, so one may still be lower.", "The magnetic order is undecided, since the lowest states are too close to rank with confidence. DFT often gives a metal weak moments that the real one lacks, so this one's may not be real.", "Spin–orbit coupling takes the ground state's density of states at the Fermi level from 1.56 to 2.17 per eV per atom. So large a change may come from a sharp peak, and is then unreliable.", "Spin–orbit coupling takes the ground state's largest spin moment from 0.41 to 0.26 μB."]}}